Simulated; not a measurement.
{"formula": "LaPt2Ga2", "space_group": "I4/mmm", "property": "orbital make-up of the electronic states", "method": {"name": "r²SCAN, with Löwdin's projections of the states", "program": "our DFT code", "known_error": "In our tests on 61 crystals, our DFT code and VASP agreed within 0.05 eV on a centre and 1 point on a share nine times in ten, but another choice of orbitals often changes a share by 10 to 60% of itself, and typically moves a centre by 0.1 eV, or by 0.3 for an early metal's d and 0.7 for a metal's p."}, "notes": ["Our DFT code projects the states on free atoms' orbitals, made orthogonal by Löwdin's method, and our own script averages over energy, so counts and shares are approximate.", "A shell's centre is the mean energy of the middle 80% of its filled states, over all its element's atoms, and its marks are the means around their 10% and 90% points. Its count includes its share of the bonds, so a formally empty shell has one too.", "Energies are from the Fermi level, and states are counted down to −12 eV, or −17 for La 5d, Ga 4s and Ga 4p. A shell may have gaps between its marks, so its centre is a mean and needn't be a level. Weight in a distant band can pull a mark far out, and the centre too.", "Densities of states are of both spins, and are converged to about 5%, except beside narrow peaks and in dips. Those at the Fermi level are averaged over about 0.1 eV, so beside a steep edge they take in its tail.", "The rest of the states lies in shells that aren't named, such as most elements' outer s, or in no orbital, as between the atoms. Most metals' empty p shells aren't projected on, so their neighbours' counts and shares take in part of that weight.", "The d shell of La is wide enough to take in part of the neighbours' states, so its weight in the filled states and at the Fermi level can be too high.", "The f shell of La is empty in the free atom, so its count is mixed in from other states, and its weight in the filled states and at the Fermi level depends much on the projection.", "These states are calculated without spin–orbit coupling, which would split Pt 5d."], "caution": "The crystal's structure or ground state is in some doubt; see the notes after the results.", "structure": {"cell": {"a": 4.356, "c": 10.307}, "sites": [["La", "2a", 0, 0, 0], ["Pt", "4d", 0, 0.5, 0.25], ["Ga", "4e", 0, 0, 0.3738]], "relaxed_in": "r²SCAN", "starting_structure": "a calculated one from the Alexandria database"}, "values": {"filled_shells": {"La 5d": {"electrons_per_atom": 2.0, "centre_eV": -2.71, "lower_mark_eV": -7.2, "upper_mark_eV": -0.2}, "La 4f": {"electrons_per_atom": 0.2, "centre_eV": -2.15, "lower_mark_eV": -5.1, "upper_mark_eV": -0.2}, "Pt 5d": {"electrons_per_atom": 8.9, "centre_eV": -3.57, "lower_mark_eV": -5.3, "upper_mark_eV": -2.0}, "Ga 4s": {"electrons_per_atom": 1.1, "centre_eV": -7.18, "lower_mark_eV": -9.0, "upper_mark_eV": -2.1}, "Ga 4p": {"electrons_per_atom": 2.2, "centre_eV": -3.26, "lower_mark_eV": -6.5, "upper_mark_eV": -0.5}}, "states_at_the_fermi_level_per_eV_per_atom": 0.64, "mean_states_per_eV_per_atom_in_ranges_from_the_fermi_level": {"−1.5 to 0 eV": 0.45, "−0.3 to 0 eV": 0.85, "0 to 0.3 eV": 0.59, "0 to 1.5 eV": 0.52}, "shares_at_the_fermi_level_percent": {"Pt 5d": 31, "Ga 4p": 28, "La 5d": 26, "Ga 4s": 3, "La 4f": 3, "the rest": 9}, "states_at_the_fermi_level_per_eV_per_atom_of_its_element": {"La 5d": 0.81, "La 4f": 0.095, "Pt 5d": 0.5, "Ga 4s": 0.048, "Ga 4p": 0.44}}, "ground_state": {"method": "r²SCAN", "program": "our DFT code", "energy_above_hull_meV_per_atom": 87, "magnetic_order": "none"}, "notes_on_the_results": {"notes": ["Within 1.5 eV of the Fermi level the density of states, per eV and atom and averaged over about 0.1 eV, is highest (0.91) at −0.20 eV. It stays above half of that from −0.42 to +0.93 eV. Within 1.5 eV of the Fermi level it is lowest (0.14) at −1.30 eV.", "The remaining notes are on the crystal's structure and ground state.", "The crystal lies 87 meV per atom above another structure of this formula, one built by analogy with a form of LaPd₂Ga₂, in space group P4/nmm."]}, "run_times": {"this_property": ["Our DFT code, r²SCAN single point with density of states (5 atoms, 9×9×9 k-mesh, 16×16×16 k-mesh for the density of states): 39 s on 4 vCPUs (Intel Xeon)."]}}